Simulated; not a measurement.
{"formula": "Sc3TlB", "space_group": "Pm-3m", "property": "orbital make-up of the electronic states", "method": {"name": "r²SCAN, with Löwdin's projections of the states", "program": "our DFT code", "known_error": "In our tests on 61 crystals, our DFT code and VASP agreed within 0.05 eV on a centre and 1 point on a share nine times in ten, but another choice of orbitals often changes a share by 10 to 60% of itself, and typically moves a centre by 0.1 eV, or by 0.3 for an early metal's d and 0.7 for a metal's p."}, "notes": ["Our DFT code projects the states on free atoms' orbitals, made orthogonal by Löwdin's method, and our own script averages over energy, so counts and shares are approximate.", "A shell's centre is the mean energy of the middle 80% of its filled states, over all its element's atoms, and its marks are the means around their 10% and 90% points. Its count includes its share of the bonds, so a formally empty shell has one too.", "Energies are from the Fermi level, and states are counted down to −17 eV. A shell may have gaps between its marks, so its centre is a mean and needn't be a level. Weight in a distant band can pull a mark far out, and the centre too.", "Densities of states are of both spins, and are converged to about 5%, except beside narrow peaks and in dips. Those at the Fermi level are averaged over about 0.1 eV, so beside a steep edge they take in its tail.", "The rest of the states lies in shells that aren't named, such as most elements' outer s, or in no orbital, as between the atoms. Most metals' empty p shells aren't projected on, so their neighbours' counts and shares take in part of that weight.", "The d shell of Sc is wide enough to take in part of the neighbours' states, so its weight in the filled states and at the Fermi level can be too high.", "These states are calculated without spin–orbit coupling, which would split Tl 6p."], "values": {"filled_shells": {"Sc 3d": {"electrons_per_atom": 1.7, "centre_eV": -1.2, "lower_mark_eV": -5.0, "upper_mark_eV": -0.1}, "Tl 6s": {"electrons_per_atom": 1.4, "centre_eV": -6.28, "lower_mark_eV": -7.2, "upper_mark_eV": -4.9}, "Tl 6p": {"electrons_per_atom": 2.9, "centre_eV": -1.06, "lower_mark_eV": -3.0, "upper_mark_eV": -0.2}, "B 2p": {"electrons_per_atom": 2.8, "centre_eV": -1.25, "lower_mark_eV": -2.6, "upper_mark_eV": -0.3}}, "states_at_the_fermi_level_per_eV_per_atom": 0.78, "mean_states_per_eV_per_atom_in_ranges_from_the_fermi_level": {"−1.5 to 0 eV": 0.99, "−0.3 to 0 eV": 1.24, "0 to 0.3 eV": 0.46, "0 to 1.5 eV": 0.41}, "shares_at_the_fermi_level_percent": {"Sc 3d": 65, "Tl 6p": 22, "B 2p": 11, "the rest": 2}, "states_at_the_fermi_level_per_eV_per_atom_of_its_element": {"Sc 3d": 0.84, "Tl 6s": 0.004, "Tl 6p": 0.84, "B 2p": 0.44}}, "structure": {"cell": {"a": 4.674}, "sites": [["Sc", "3c", 0, 0.5, 0.5], ["Tl", "1a", 0, 0, 0], ["B", "1b", 0.5, 0.5, 0.5]], "relaxed_in": "r²SCAN", "starting_structure": "a calculated one from the Materials Project"}, "ground_state": {"method": "r²SCAN", "program": "our DFT code", "energy_above_hull_meV_per_atom": 70, "magnetic_order": "none"}, "notes_on_the_results": {"notes": ["Within 1.5 eV of the Fermi level the density of states, per eV and atom and averaged over about 0.1 eV, is highest (1.84) at −0.60 eV. It stays above half of that from −0.78 to −0.03 eV. Within 1.5 eV of the Fermi level it is lowest (0.17) at +0.60 eV."]}, "run_times": {"this_property": ["Our DFT code, r²SCAN single point with density of states (5 atoms, 8×8×8 k-mesh, 14×14×14 k-mesh for the density of states): 11 s on 4 vCPUs (AMD EPYC)."]}}